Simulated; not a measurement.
{"material": "amorphous As₂₇S₇₃", "nominal_atomic_percent": {"As": 27.0, "S": 73.0}, "how_its_cells_were_made": "A learned potential (a NEP) cooled 6 melts of about 100 atoms (starting temperature 1200 K) at 0.7 K/ps, under 0.3 GPa, and another, PET-MAD, annealed them. VASP, in r²SCAN+rVV10 without spin, then relaxed each glass's atoms and volume at 0 K. The melts were cooled under a load, which was chosen to bring six trial glasses near their measured densities. So fast a quench leaves more disorder than a real glass has, and the composition may really crystallise or unmix.", "cell": "Number 6 of 6. One cell's values scatter about the glass's.", "atoms_in_the_cell": {"As": 28, "S": 75}, "structure": {"method": "A learned potential's quench, last relaxed in r²SCAN+rVV10 by our DFT code.", "cubic_cell_side_angstrom": 13.948, "positions_angstrom": {"As": [[1.37, 8.43, 2.12], [1.02, 6.5, 4.63], [6.53, 11.77, 1.7], [5.54, 4.64, 11.55], [0.54, 9.85, 6.97], [7.53, 12.65, 9.37], [4.09, 6.19, 8.35], [12.58, 3.84, 2.73], [8.27, 2.86, 6.93], [4.64, 9.95, 5.28], [4.6, 10.72, 12.98], [2.39, 4.97, 13.05], [10.05, 7.16, 9.56], [5.0, 5.21, 3.14], [13.0, 12.73, 1.67], [1.78, 3.89, 9.74], [10.51, 11.92, 4.92], [12.34, 4.73, 9.3], [10.8, 6.98, 1.41], [13.54, 2.09, 5.73], [8.34, 0.53, 13.31], [8.75, 0.28, 2.88], [8.54, 10.15, 11.16], [0.85, 13.45, 8.67], [1.12, 1.79, 1.27], [0.48, 9.47, 10.1], [7.69, 5.0, 1.17], [12.14, 0.98, 12.06]], "S": [[8.76, 12.27, 1.68], [12.9, 11.88, 4.99], [1.86, 8.61, 4.36], [13.7, 11.48, 13.79], [1.15, 13.54, 1.88], [11.39, 6.24, 4.7], [3.01, 2.79, 12.61], [3.98, 6.6, 6.05], [7.12, 13.71, 5.85], [13.27, 1.16, 9.22], [5.55, 7.87, 5.7], [11.33, 3.12, 11.91], [2.18, 11.02, 10.48], [7.5, 5.84, 11.69], [3.49, 8.56, 1.32], [2.59, 0.99, 8.52], [8.95, 7.93, 2.27], [6.71, 0.2, 3.86], [10.98, 2.78, 4.02], [7.97, 3.26, 9.16], [6.23, 0.26, 10.5], [4.53, 5.63, 13.36], [4.42, 13.45, 11.02], [4.27, 3.5, 1.79], [13.2, 10.72, 8.67], [1.3, 1.71, 12.89], [7.56, 7.26, 0.93], [12.26, 7.0, 9.31], [9.12, 1.53, 9.57], [9.4, 6.47, 7.37], [12.17, 10.66, 12.69], [4.01, 2.28, 3.47], [6.32, 5.75, 8.33], [7.27, 4.72, 3.38], [12.95, 4.31, 11.49], [10.06, 9.54, 6.79], [4.05, 10.57, 7.38], [3.54, 4.03, 8.26], [2.0, 5.83, 10.96], [10.91, 5.39, 6.53], [2.79, 1.13, 6.4], [6.91, 7.6, 8.91], [10.1, 11.63, 7.12], [2.31, 11.45, 6.75], [4.11, 3.94, 4.79], [12.92, 7.59, 4.78], [10.57, 7.7, 13.19], [1.2, 12.78, 10.82], [6.81, 10.57, 4.96], [11.97, 1.04, 4.48], [0.36, 4.7, 8.16], [0.42, 3.44, 4.03], [13.26, 11.02, 3.17], [6.65, 9.92, 3.02], [8.23, 2.56, 12.17], [6.64, 7.56, 11.03], [6.2, 2.75, 12.65], [6.71, 10.43, 13.84], [6.6, 10.65, 10.05], [7.97, 1.69, 1.3], [10.09, 9.76, 4.66], [4.42, 12.99, 13.04], [11.72, 0.02, 10.0], [6.48, 1.36, 6.92], [9.96, 4.89, 1.15], [10.09, 9.44, 9.55], [12.85, 2.16, 1.19], [1.3, 6.17, 2.37], [9.92, 1.46, 7.59], [12.36, 8.57, 12.75], [3.45, 10.62, 1.0], [9.2, 12.31, 10.88], [1.57, 8.42, 8.4], [1.11, 0.36, 5.57], [10.61, 0.17, 13.46]]}}, "density": {"method": "The volume that VASP's r²SCAN+rVV10 gave after the learned potential's quench.", "known_error": "It was about 4% under the measured density in 32 chalcogenide glasses and films.", "g_per_cm3": 2.76}, "thermal_conductivity": {"method": "Calculated by the harmonic theory of Allen and Feldman, in r²SCAN+rVV10 without spin, by our plane-wave PAW DFT code. That relaxed the cell's atoms again at its volume, to 0.003 eV/Å, and found its force constants by perturbation theory, at 300 eV and Γ. They were interpolated to 4×4×4 wavevectors, with the long-ranged forces of the Born charges. A mode's diffusivity sums its couplings to the others by the heat flux, and we gave that sum's delta function a Gaussian's standard deviation of 0.56 meV, which is four spacings of the lower half of the modes. The modes have Bose–Einstein statistics, and the structure is frozen at every temperature. Anharmonicity, the long free paths of sound waves, any electrons' heat and a film's interfaces are left out.", "known_error": "It usually reads low, and it failed its check on changes. For about 35 chalcogenide glasses and films at room temperature, it gave a median of about 0.75 of the measured value, and 0.6 to 1.15 for eight in ten. Most bulk selenides read about 0.7, as did Ge₂Sb₂Te₅, the best-measured film, while one laboratory's films and two Te-rich glasses mostly read high. It followed the changes among bulk Ge–Ga–Se glasses, but among like tellurides it did worse than assuming none. Other temperatures are unchecked, and many such glasses soften or crystallise below 600 K.", "cautions": ["Some of these results are doubtful; see the notes after them."], "at_300_k_w_per_m_k": 0.194, "along_x_y_and_z_at_300_k_w_per_m_k": [0.189, 0.19, 0.203], "by_temperature_w_per_m_k": {"100 K": 0.165, "150 K": 0.18, "200 K": 0.187, "250 K": 0.191, "300 K": 0.194, "400 K": 0.197, "500 K": 0.198, "600 K": 0.199}, "notes_on_the_results": {"cautions": ["In this cell, some interpolated modes away from Γ are imaginary, and are left out."]}}, "dielectric_response": {"method": "Perturbation theory in r²SCAN+rVV10 by our DFT code, on one shifted k-point, with the ions' part from the harmonic modes at Γ. One soft mode can dominate that part in a cell.", "known_error": "These weren't checked against measurements, and defect levels in a quenched cell's gap can inflate them. In 99 chalcogenide cells the electronic constant was a median 6% above that of a method in VASP, and the static one 9%.", "electronic_dielectric_constant": 5.98, "static_dielectric_constant": 8.88, "mean_born_charges_e": {"As": 1.9, "S": -0.71}}, "run_times": ["r²SCAN+rVV10 relaxation, perturbation theory with a field and Allen–Feldman sums in our DFT code (103 atoms): 582 s on 16 vCPUs (AMD EPYC)."]}